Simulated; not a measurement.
{"film": "amorphous InGaZnO₄ (cooled at 3 K/ps)", "defect": "one added F", "series": "Added F atoms in amorphous InGaZnO₄ (cooled at 3 K/ps), from site to site", "method": "Plane-wave PAW DFT in our DFT code, at the one k-point (¼, ¼, ¼) and at the film's own fixed lattice. r²SCAN found the structures, with the middle of a smooth cutoff at 330 eV in the searches and then at 540 eV. HSE06, DD-PBE0 and HISS are single points at those structures, at 510 eV. DD-PBE0 has 1/ε∞ = 0.275 of exact exchange, by the film's calculated ε∞, and HISS is a double range-separated hybrid. An even number of electrons was relaxed without spin, and then tested for a lower magnetic state in r²SCAN, but not in the hybrids. \"HSE06, relaxed\" is no single point, but has each structure converged again in HSE06. At each charge DFT relaxed starting structures about the site. Where a first round of those gave a form of the wanted sort, with an even number of electrons, a learned potential proposed more. The lowest form of that sort was taken, which needn't be the lowest in the cell. Where hops were searched, it then settled, step by step, into any lower minimum that it reaches with its charge kept, either over less than 0.2 eV or, if that minimum is no hop away, by a way no higher than its lowest hop. The film wasn't annealed about it. Only the ion F⁻ was searched, between the film's atoms or in the place of an O that it pushes out. The first starts lay within about 3.5 Å of the chosen O, and were followed wherever they relaxed to. A formation energy has the Fermi level at the same method's conduction edge, counts F from ½F₂ at rest, and has Kumagai and Oba's correction for a charge's images. The edges are from a 2×2×2 mesh through Γ. Electrons that spread over more than a quarter of the atoms are the band's, and give no value. Atoms' charges and spins, lengths and harmonic wavenumbers are r²SCAN's, the last with all but the defect's own atoms held. A free energy adds the ideal gases, those atoms' modes and an O₂'s spin states, less the chosen O's three modes for each O of the film that those atoms include or replace, and no other change in the film's vibrations or edges. To see whether the glass itself had relaxed, each of r²SCAN's forms was undone and relaxed, which can miss a gain. A form one hop away wasn't, and may include one. It's the end of a hop that was recorded, and others may end lower. In, Ga and Zn count as bonded to O, F or N within 2.65, 2.35 and 2.5 Å, and to Cl within 0.35 more. Two anions are bonded within 2.1 Å, or 2.3 with Cl. A metal's count of O leaves out an added O₂. Its bond to O is broken or made if it passes that length by 0.15 Å on both sides. Coordinates are in Å from the middle of the defect's anions, or from the O that has most of a lone hole, as are a form's distances to the chosen site and to other forms. The film's change leaves out any atom that is added or taken out, with its bonds.", "film's_making": "The film is modelled by 8 cubic, periodic and stoichiometric cells of 168 atoms, with no surface and no hydrogen of their own. A learned potential cooled each from a melt, at 3 K/ps from 1,900 to 700 K, at no pressure. r²SCAN relaxed the cells to zero pressure, though a cube keeps a shear stress of about 1 GPa, and aged them: it put a vacancy (neutral, and +2) or a proton at each O, or a hydride beside each metal atom, relaxed, undid that and relaxed again, and kept any form that was over 0.04 eV lower with no O–O or metal–metal bond. A wider search can still find lower ones. A sputtered or ALD film isn't made so, and its structure may differ.", "known_errors": "At 30 sites of ten such defects in three compositions, r²SCAN's search was repeated with up to twice the starts and other random shakes. Of their 55 forms, 51 kept their energy within 0.05 eV. The other four differed by 0.3 to 0.5 eV (20 to 35% of r²SCAN's mean gap), two each way, so a search can miss a lower form. In cells four times as large, relaxed again in r²SCAN at the lower cutoff and with no new search, 55 formation energies moved by 0.13 eV, and 39 levels by 0.12 (root mean squares; both about 9% of that gap). Those of charged added O, of two holes and of two trapped electrons moved by up to 0.5. At the same structures, 16 r²SCAN levels differed in VASP by 0.04 eV, and 47 formation energies by 0.08 (root mean squares; 3 and 6% of that gap).", "lab_check": "No energy or level of this defect in an amorphous film was compared with a measurement, so those and their trends with composition are unchecked. In crystals, the enthalpies of making ZnF₂ and GaF₃ from their metals' oxides and F₂, with O₂ given off, were compared with measured ones, at 298 K and with r²SCAN's harmonic modes. HSE06's were 2.5% off (0.05 eV for each F; a root mean square), within our bar of 0.2 eV, r²SCAN's and DD-PBE0's 3%, and HISS's 6%. HSE06's gap of amorphous InGaZnO₄ is 21% under measured ones, and DD-PBE0's and HISS's are 8 to 9% over.", "cell": {"atoms": "In24 Ga24 Zn24 O96", "side_Å": 12.95, "film's_density_g/cm³": 5.88}, "site": "cell 2, site 154, an O that was chosen at random, apart from its cell's others", "cell's_gap_eV": {"r²SCAN": 1.56, "HSE06": 2.73, "DD-PBE0": 3.67, "HISS": 3.66, "HSE06, relaxed": 2.78}, "calculated_static_permittivity_in_the_correction": 12.8, "charges": [{"charge": "−1", "starting_structures": "54", "it_is": "a fluoride ion", "its_anions": [{"atom": "F", "its_metals_(and_how_many_O_each_has)": "Ga at 2.08 Å (5 O), Zn at 2.15 Å (4 O), Zn at 2.17 Å (4 O)", "Bader_charge_e": -0.81}], "from_the_chosen_site_Å": 6.36, "film's_change": {"furthest_move": "O by 0.45 Å", "bonds_broken": "1 In–O", "bonds_made": "1 Ga–O"}, "atoms_within_3.5_Å_xyz": "F 0.00 0.00 0.00; Ga -1.86 0.52 0.76; Zn -0.01 1.43 -1.61; Zn -0.79 -2.02 0.15; Ga 0.86 1.89 1.24; O -1.38 -1.08 1.83; O 1.45 2.04 -0.45; O -1.76 1.83 -0.62; O -0.71 1.59 2.17; O -2.55 -1.03 -0.50; O 0.82 -2.55 -0.86; O 1.71 0.43 2.20; In 2.36 -1.33 1.10; O 3.01 -0.23 -0.49; O 0.65 0.22 -3.06; Zn 0.52 -1.89 -2.67; In -0.10 -0.24 3.33", "its_own_atoms'_wavenumbers_cm⁻¹": [361, 286, 225], "formation_energy_eV": {"r²SCAN": -3.23, "HSE06": -3.17, "DD-PBE0": -3.61, "HISS": -3.73, "HSE06, relaxed": -3.2}, "of_which_the_images'_correction_in_r²SCAN_eV": 0.1, "to_add_for_a_free_energy_eV": {"against": "1 bar of F₂", "100 °C": 0.33, "250 °C": 0.45}}], "note_on_the_runs": "A run of rough relaxations has up to four, with the time of all and the steps of the longest.", "run_times": ["rough r²SCAN relaxations of a search, in our DFT code, 16 runs (168 to 169 atoms): 64 to 1,249 s each on 4 vCPUs (AMD EPYC, Intel Xeon).", "relaxations with a learned potential, and not DFT (169 atoms): 7 s on one shared H100.", "r²SCAN relaxation and single point, in our DFT code, 2 runs (168 to 169 atoms): 199 to 279 s each on 8 vCPUs (AMD EPYC).", "single points in HSE06, DD-PBE0, HISS, with the search for lower states, in our DFT code (169 atoms): 43 s on one H100.", "HSE06 relaxation and single point, in our DFT code (169 atoms): 24 s on one H100.", "r²SCAN force constants by finite differences, in our DFT code, 2 runs (168 to 169 atoms): 238 to 287 s each on 8 vCPUs (AMD EPYC).", "the molecule F₂ in each method, with its modes, in our DFT code (2 atoms): 213 s on 8 vCPUs (Intel Xeon).", "rough r²SCAN relaxations of a search, in our DFT code (168 atoms): 53 s on 8 vCPUs (AMD EPYC).", "single points in HSE06, DD-PBE0, HISS, with the search for lower states, in our DFT code (168 atoms): 37 s on one H200.", "HSE06 relaxation and single point, in our DFT code (168 atoms): 25 s on one H200.", "single points in r²SCAN, HSE06, DD-PBE0, HISS, with the search for lower states, in our DFT code (168 atoms): 119 s on one H200.", "single points in HSE06, with the search for lower states, in our DFT code (168 atoms): 41 s on one H200."]}